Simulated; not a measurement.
{"formula": "InVO4", "space_group": "Cmcm", "property": "relaxed structure and ground state", "method": {"name": "r²SCAN", "program": "VASP 6.6.1", "in_general": "The crystal is relaxed with density functional theory in VASP, a plane-wave PAW code, using r²SCAN, a meta-GGA functional, with spin. DFT starts from a learned potential's guess (PET-MAD or PET-OMat) where that lies near the starting structure, and from the starting structure too where the guess goes far. A few collinear magnetic orders are tried wherever a moment survives, and the relaxation keeps the starting symmetry unless such an order lowers it. All this is at 0 K, for perfectly ordered crystals, without zero-point energy, spin–orbit coupling, a Hubbard U or long-range dispersion forces. VASP gives the energies, forces and stresses, and our own optimiser moves the atoms and the cell, with the stress corrected for the finite cutoff."}, "values": {"volume_Å3_per_atom": 13.56, "density_g_per_cm3": 4.69, "formation_energy_eV_per_atom": -2.29, "cohesive_energy_eV_per_atom": 5.33, "band_gap_eV": 3.59, "least_direct_gap_eV": 3.59, "magnetic_order": "none"}, "structure": {"cell": {"a": 5.743, "b": 8.528, "c": 6.644}, "sites": [["In", "4a", 0, 0, 0], ["V", "4c", 0, 0.3596, 0.25], ["O", "8f", 0, 0.2478, 0.0456], ["O", "8g", 0.2432, 0.975, 0.25]], "relaxed_in": "r²SCAN", "starting_structure": "a measured one from the Crystallography Open Database", "before_relaxation": {"space_group": "Cmcm", "cell": {"a": 5.765, "b": 8.542, "c": 6.592}, "sites": [["In", "4a", 0, 0, 0], ["V", "4c", 0, 0.3626, 0.25], ["O", "8f", 0, 0.2503, 0.0434], ["O", "8g", 0.2407, 0.9787, 0.25]]}}, "measured": ["Measured at an unlisted temperature: a = 5.765 Å, b = 8.542 Å and c = 6.592 Å (Touboul and Tolédano, Acta Crystallographica B 36, 240, 1980; COD 2106117). The relaxed volume is 0.2% larger. In the measured cell, the relaxed fractional coordinates put every atom within 0.04 Å of its measured place."], "notes_on_the_results": {"notes": ["Relaxed InVO₄: space group Cmcm, 12 atoms in the primitive cell, 13.56 Å³ per atom, 4.69 g/cm³", "Neighbours: In has 6 O (2 at 2.14 and 4 at 2.18 Å) [InO₆ octahedron, angles 80 to 100°]. V has 4 O (2 at 1.66 and 2 at 1.77 Å) [VO₄ tetrahedron]. O1 has 1 V at 1.66 Å and 1 In at 2.14 Å (V–O–In 133°). O2 has 1 V at 1.77 Å and 2 In at 2.18 Å. The shortest In–In distance is 3.32 Å and In–V 3.49 Å.", "Formation energy: −2.290 eV per atom, from tetragonal In (space group I4/mmm), bcc V (space group Im-3m) and O₂ molecules.", "Magnetism: no moments survive from a start with parallel spins.", "Band gap (r²SCAN): 3.59 eV, direct, at the zone-boundary point k = (0, 1, 0). Here k is in the reciprocal axes of the conventional cell."]}, "run_times": {"this_calculation": ["VASP, r²SCAN single point, 2 runs (12 atoms): 4.6 min (144 k-points) and 6.0 min (32 k-points, spin-polarised, light settings) on 4 vCPUs (AMD EPYC).", "The learned potential PET-OMat, finite-difference Hessian to precondition DFT's relaxation (12 atoms): 10 s on 4 vCPUs (Intel Xeon).", "VASP, r²SCAN relaxation (12 atoms, 32 k-points, 4 steps): 12 min on 4 vCPUs (AMD EPYC).", "VASP, r²SCAN single point with band energies (12 atoms, 60 k-points, bands at 89 k-points): 14 min on 4 vCPUs (AMD EPYC).", "Together these used 2.4 vCPU-hours."]}}